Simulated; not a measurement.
{"formula": "Rb4Ce3PuTe8", "space_group": "R-3m", "property": "magnetic ground state among collinear orders", "method": {"name": "r²SCAN+rVV10", "program": "dft", "known_error": "On compounds of Ce, Yb and the actinides in our tests, it told rightly whether a magnet has a net moment or is an antiferromagnet in 29 of 41, and gave moments to 30 of 43 that have no magnetic order."}, "notes": ["The moments are spins alone, and a site's is that within a sphere whose radius is about 0.4 of its atom's shortest bond.", "r²SCAN leaves the 4f electron of trivalent Ce at the Fermi level, which can make an insulator a metal. A partly filled 4f shell has several states in r²SCAN, and a calculation can end in one that is up to 0.1 eV per atom above the lowest.", "A partly filled 5f shell has several states in r²SCAN, and a calculation can end in one that is up to 0.1 eV per atom above the lowest, with another gap and another ranking of the magnetic orders.", "The moments on plutonium are the spins alone, without the orbital moment, which opposes the spin and is usually as large or larger. The real moments on plutonium, and their order, may be quite different, or they may vanish. With five 5f electrons plutonium's real moment is about 1 μB at most, and with six it is zero, so a larger spin here doesn't mean a larger real moment.", "The fillings of the 5f orbitals in these states weren't compared, so some of the difference between them may not be a coupling of the spins.", "Spin–orbit coupling, which is left out, splits the 5f bands of plutonium, and may change the band gap markedly.", "Beside the open 4f shell of trivalent Ce, Eu or Yb, the gap in r²SCAN+rVV10 usually opens at the 4f levels, and was 4 to 8 times too narrow in our tests on five oxides.", "The moment on Ce is the spin alone, without the orbital moment, which opposes the spin and is usually larger."], "caution": "Some of these results are doubtful; see the notes after them.", "values": {"magnetic_order": "ferrimagnetic", "kind_of_order_is_decided_in_this_method": true, "net_moment_μB_per_formula_unit": 4.0, "magnetisation_T": 0.074, "site_moments_μB": {"Ce": [1.05, -1.04], "Pu": 4.98}, "list_of_orders": [{"order": "the ground state's order (spins opposed in 2/3 of the Ce–Ce pairs at 4.66 Å, 2/3 at 8.80 Å and 2/3 of the Ce–Pu pairs at 4.66 Å)", "energy_meV_per_magnetic_atom": -56}, {"order": "spins opposed in 2/3 of the Ce–Ce pairs at 4.66 Å, 2/3 at 8.80 Å and 1/3 of the Ce–Pu pairs at 4.66 Å", "energy_meV_per_magnetic_atom": -31}, {"order": "spins opposed in none of the Ce–Ce pairs at 4.66 Å, all at 8.80 Å and all of the Ce–Pu pairs at 4.66 Å", "energy_meV_per_magnetic_atom": -10.8}, {"order": "parallel spins", "energy_meV_per_magnetic_atom": 0}, {"order": "Ce opposed to Pu (spins opposed in none of the Ce–Ce pairs at 4.66 Å, none at 8.80 Å and all of the Ce–Pu pairs at 4.66 Å)", "energy_meV_per_magnetic_atom": 6.3}]}, "structure": {"cell": {"a": 9.317, "c": 25.19}, "sites": [["Rb", "3a", 0, 0, 0], ["Rb", "9e", 0.5, 0, 0], ["Ce", "9d", 0.5, 0, 0.5], ["Pu", "3b", 0, 0, 0.5], ["Te", "6c", 0, 0, 0.2363], ["Te", "18h", 0.1684, 0.8316, 0.0979]], "relaxed_in": "r²SCAN+rVV10", "starting_structure": "a calculated one from the Alexandria database"}, "ground_state": {"method": "r²SCAN+rVV10", "program": "dft", "energy_above_hull_meV_per_atom": 0}, "notes_on_the_results": {"notes": ["By their coarse meshes of k-points, the list's energies can be several meV off.", "Ce spins are opposed in 2/3 of the Ce–Ce pairs at 4.66 Å.", "This is the lowest state found from six collinear starts. The list's distances and energies, per Ce or Pu atom, are from rougher runs with fewer k-points, on the structure relaxed from parallel spins. With the two compared states relaxed and with the full k-points, this state lies 24 meV per Ce or Pu atom below parallel spins. The list leaves out further states, from 0.0 up. In the list, the states at −10.8 and +6.3 are metals.", "Its bands and formation energy have no values with spin–orbit coupling, since the further runs for that didn't find the crystal's magnetic state again.", "The sizes of their spin moments in μB with the coupling, and in brackets without it, are: Ce 1.03 (1.03), Pu 4.79 (4.98), net 7.84 (2.00) per formula unit."]}}